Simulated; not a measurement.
{"formula": "CaMn2Ge2", "space_group": "I4/mmm", "property": "magnetic moments under pressure", "method": {"name": "r²SCAN, from cells of slightly less and more volume with the shape and atoms relaxed, at 0 K", "program": "dft", "known_error": "In our tests of r²SCAN on three strongly magnetic metals, the net moment's fall with pressure was within 12% of the measured one in two of them, but three times too small in YFe₂, and in 29 crystals whose d ln m/d ln V was 1 or more, another meta-GGA found no magnetic order in half, and typically differed by a factor of two in the rest."}, "notes": ["r²SCAN can give V, Cr or Mn moments that are too large, or that the real metal lacks, and may then make it far too soft. In one test, on ten metals in which a third or more of the atoms were of those elements and had at least 1 μB, three bulk moduli were 24 to 43% below the measured ones, and the rest within 18%.", "The remaining notes are on the crystal's structure and ground state.", "r²SCAN can give a metal moments that are too large, or that the real one lacks, and can choose the wrong order.", "r²SCAN's large moments on Mn made several metals' volumes over 5% too large in our tests."], "values": {"log_moment_slope_with_log_volume": 0.56, "hydrostatic_bulk_modulus_GPa": 66.2}, "structure": {"cell": {"a": 4.19, "c": 10.767}, "sites": [["Ca", "2a", 0, 0, 0], ["Mn", "4d", 0, 0.5, 0.25], ["Ge", "4e", 0, 0, 0.3826]], "relaxed_in": "r²SCAN", "starting_structure": "a measured one from the Crystallography Open Database"}, "ground_state": {"method": "r²SCAN", "program": "dft", "energy_above_hull_meV_per_atom": 0, "magnetic_order": "antiferromagnetic"}, "notes_on_the_results": {"notes": ["With 2% less and more volume (steps of 0.02 in ln V), and the shape and atoms relaxed, in the same magnetic order, the pressure changes by +1.38 and −1.27 GPa, which is a bulk modulus of 66.2 GPa. Each 1% of volume changes a by 0.37% and c by 0.26%.", "The integral of the spin density's size, which is 1.68 μB per atom, changes by −1.14% when squeezed and by +1.09% when stretched, so d ln m/d ln V is 0.56."]}, "run_times": {"this_property": ["r²SCAN relaxation in a fixed cell, 5 runs (5 atoms, 864 k-points, spin-polarised): from 6 s (1 step) to 19 s (3 steps) on 16 vCPUs (AMD EPYC), summing to 53 s."]}}